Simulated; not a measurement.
{"formula": "CoIrSn4", "space_group": "P4/mmm", "property": "electric field gradients and quadrupole couplings", "method": {"name": "r²SCAN", "program": "our DFT code", "known_error": "In our tests on 74 crystals, 83 quadrupole couplings of various elements lay typically 10% from the measured ones, and within 25% four times in five, though small ones can be far off."}, "notes": ["The gradients are for atoms at rest. Vzz is the tensor's principal value of largest size. A coupling is the size of eQVzz/h, for the isotope's tabulated quadrupole moment Q (Stone, IAEA, INDC(NDS)-0833, 2021). The gradients are calculated with harder PAW data than usual, which can change the gradients at elements other than Ir by about a tenth.", "Spin–orbit coupling is left out, which can move the gradients at and beside Ir and Sn. In our tests it moved some heavy elements' by next to nothing, and Bi's in Bi₂Se₃ by over half.", "The gradient at Ir is less sure than the known error says. In our repeats of gradients over 0.3 × 10²¹ V/m² that passed our other checks, our DFT code's and VASP's sizes differed by over a quarter at 17 of 48 sites of Ni and 12 of 44 of Ir, against 4% of all others.", "The remaining notes are on the crystal's structure and ground state.", "r²SCAN puts the magnetic metals Cr, Fe and Co too low in energy beside many of their compounds, so one that has been made can seem unstable, most of all where that element is among its competing phases. r²SCAN puts grey tin, the reference for Sn, about 0.1 eV per atom too far below white tin, the metal (against the real difference in Mehl et al., arXiv:2010.07168). So a metal's formation energy can be about 0.1 eV too high for each Sn atom, as our fit to measured intermetallics also finds, with a wide scatter. That changes its energy above the hull only where elemental Sn is a competing phase."], "caution": "Some of these results are doubtful; see the notes after them.", "structure": {"cell": {"a": 4.413, "c": 6.301}, "sites": [["Co", "1a", 0, 0, 0], ["Ir", "1d", 0.5, 0.5, 0.5], ["Sn", "4i", 0, 0.5, 0.24]], "relaxed_in": "r²SCAN", "starting_structure": "a calculated one from the Open Quantum Materials Database"}, "values": {"sites": {"Co": {"Vzz_1e21_V_per_m2": -0.87, "asymmetry": 0.0, "isotope": "59Co", "quadrupole_coupling_size_MHz": 8.83, "highest_NQR_line_MHz": 1.89}, "Sn": {"Vzz_1e21_V_per_m2": 2.79, "asymmetry": 0.63}}}, "ground_state": {"method": "r²SCAN", "program": "our DFT code", "energy_above_hull_meV_per_atom": 41, "magnetic_order": "none"}, "notes_on_the_results": {"notes": ["At Ir, a coarser mesh of k-points changes the gradient by 22%.", "By Löwdin's projections, Ir's d orbitals hold 8.29 electrons, and dxy + dx²−y² − (dxz + dyz)/2 − dz² is +0.04, with z along the axis of Vzz. These counts move charge from anions to cations, so they compare only between sites with like neighbours, and to about 0.03 electron. A positive imbalance makes Vzz more positive, but uneven p orbitals, which aren't counted, often outweigh it.", "At Co and Sn, a coarser mesh of k-points may change the gradient by up to a quarter, or by 0.04 × 10²¹ V/m² where it is small."]}, "run_times": {"this_property": ["Our DFT code, r²SCAN single point with electric field gradients (6 atoms, 3,042 k-points, 800 eV cutoff): 38 s on 16 vCPUs (AMD EPYC).", "Our DFT code, r²SCAN single point with electric field gradients (6 atoms, 1,400 k-points, 800 eV cutoff): 69 s on 4 vCPUs (AMD EPYC).", "Our DFT code, r²SCAN single point (6 atoms, 720 k-points): 17 s on 4 vCPUs (AMD EPYC).", "Together these used 16 vCPU-minutes."]}}